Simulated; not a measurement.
{"formula": "CrWF6", "space_group": "R-3", "property": "relaxed structure and formation energy", "method": {"name": "r²SCAN+U (U = 1 eV on Cr and 3 eV on W)", "program": "dft", "known_error": "On oxides and halides with a U in our tests, it missed measured formation enthalpies by 0.03 eV per atom and volumes by 1% on average. Its competing phases and elements may have used any of our builds. Put on one zero, their energies agreed within 0.13 meV per atom in nine of ten, but about one magnetic run in fifty ended in another state."}, "notes": ["The values with spin–orbit coupling rest on a further run, with no atom moved and the spins started along c. All the others leave it out.", "The hull is built from a list of measured and predicted phases of these elements, in the same method. Most of those were relaxed by a learned potential and then loosely by DFT, which in a few left the potential's cell as it was.", "The energies of the metals with a U, and of O₂, F₂ and Cl₂, each have a shift that is fitted to measured formation enthalpies.", "In our tests on fluorides of Cr and Co, the method favoured the metal's higher valence by about 0.2 eV per metal atom, which bears on the energy above the hull.", "The formation energy is relative to Cr's fitted energy, W's fitted energy and F₂'s fitted energy.", "Our list of phases has no other structure of this formula, so none was compared.", "The formation energy isn't corrected for spin–orbit coupling.", "The gap in r²SCAN+U may be too narrow, but a U on Mo or W can also open a gap in a crystal that is really a metal.", "The magnetic orders were compared without spin–orbit coupling, which is strong on W, and can change which is lowest.", "r²SCAN+U can choose the wrong magnetic order, or give one to a crystal that really has none."], "caution": "Some of these results are doubtful; see the notes after them.", "structure": {"cell": {"a": 5.065, "c": 13.953}, "sites": [["Cr", "3a", 0, 0, 0], ["W", "3b", 0, 0, 0.5], ["F", "18f", 0.0159, 0.3715, 0.7463]], "relaxed_in": "r²SCAN+U (U = 1 eV on Cr and 3 eV on W)", "before_relaxation": {"source": "a calculated one from the Open Quantum Materials Database", "space_group": "P-1", "cell": {"a": 4.817, "b": 4.835, "c": 5.323, "alpha": 63.74, "beta": 63.36, "gamma": 60.65}, "sites": [["Cr", "1a", 0, 0, 0], ["W", "1h", 0.5, 0.5, 0.5], ["F", "2i", 0.0725, 0.7552, 0.7508], ["F", "2i", 0.2444, 0.5831, 0.2454], ["F", "2i", 0.4188, 0.0755, 0.7507]]}}, "values": {"formation_energy_eV_per_atom": -2.777, "energy_above_hull_meV_per_atom": 0, "band_gap_eV": 2.36, "gap_is_direct": false, "least_direct_gap_eV": 3.39, "density_g_per_cm3": 5.62, "volume_Å3_per_atom": 12.92, "magnetic_order": "ferrimagnetic", "kind_of_order_is_decided_in_this_method": false, "net_moment_μB_per_formula_unit": 0.0, "band_gap_with_spin_orbit_eV": 2.22, "dimensions_of_bonding": 3, "is_polar": false, "nearest_neighbours_Å": {"Cr–F": 1.91, "W–F": 2.07}, "neighbours": {"Cr": "6 F at 1.91 Å [CrF₆ octahedron]", "W": "6 F at 2.07 Å [WF₆ octahedron]", "F": "1 Cr at 1.91 Å and 1 W at 2.07 Å (Cr–F–W 139°)"}, "shortest_distances_of_other_pairs_Å": {"Cr–W": 3.74}, "lowest_mixture_of_other_formulas": [{"formula": "CrF3", "space_group": "R-3c", "share_of_atoms": 0.5, "formation_energy_eV_per_atom": -3.044, "structure_is_from": "the Materials Project"}, {"formula": "WF3", "space_group": "R-3c", "share_of_atoms": 0.5, "formation_energy_eV_per_atom": -2.493, "structure_is_from": "our own calculations"}], "energy_above_that_mixture_meV_per_atom": -9}, "notes_on_the_results": {"notes": ["DFT reaches this structure both by itself and after a learned potential has taken the relaxation's first steps. No distortion of lower symmetry was looked for, except any that an order of spins or orbitals brings, so the crystal may be unstable against one.", "The crystal's relaxation began in space group P-1 with 8 atoms in the primitive cell, and ended within 0.03 Å of the higher symmetry of space group R-3.", "Through its 6 F, Cr shares corners with 6 W. Through its 6 F, W shares corners with 6 Cr.", "The relaxed crystal is itself among the listed phases, one built by analogy with a form of CrMoF₆.", "The magnetic order is undecided, since the lowest states are too close to rank with confidence.", "Occupations of the d shells' natural orbitals, out of 1 for each spin, with U = 1 eV on Cr and 3 eV on W: Cr, majority 0.97 × 3, 0.22 × 2 and minority 0.20 × 2, 0.10, 0.09 × 2; W, majority 0.98 × 3, 0.21 × 2 and minority 0.19 × 2, 0.09, 0.08 × 2.", "The band gap runs from the top of the valence bands at the zone-boundary point k = (0, 0, 1.5) in the spin of the negative moments to the bottom of the conduction bands at the zone-boundary point k = (0, 0.5, 1) in the other. The least direct gap within one spin lies at a point near k = (0.26, −0.25, 0.6). Here k is in the reciprocal axes of the conventional cell."]}, "run_times": {"relaxation_and_ground_state": ["The learned potential PET-OMat, first guess at the structure, which DFT may not use (8 atoms): 9 s on 4 vCPUs (AMD EPYC).", "r²SCAN+U single point, 7 runs (8 atoms): from 16 s (108 k-points, light settings) to 26 s (100 k-points, spin-polarised) on 4 vCPUs (Intel Xeon), summing to 2.3 min.", "r²SCAN+U single point, 6 runs (spin-polarised, light settings): from 4 s (16 atoms, 54 k-points) to 10 s (16 atoms, 60 k-points) on 16 vCPUs, summing to 41 s.", "r²SCAN+U relaxation, 6 runs (spin-polarised): from 8 s (8 atoms, 100 k-points, 8 steps) to 26 s (8 atoms, 448 k-points, 2 steps) on 16 vCPUs, summing to 87 s.", "r²SCAN+U single point with band energies, 2 runs (8 atoms, 448 k-points, spin-polarised): 10 s (bands at 73 k-points) and 12 s (bands at 262 k-points) on 16 vCPUs (AMD EPYC).", "r²SCAN+U single point with band energies (8 atoms, 60 k-points, bands at 19 k-points, spin-polarised): 18 s on 4 vCPUs (Intel Xeon).", "r²SCAN+U+SOC single point with band energies, 2 runs (8 atoms, 60 k-points): 8 s (with a search for the band edges over many further k-points) and 12 s (bands at 19 k-points) on 16 vCPUs (AMD EPYC).", "Together these used 56 vCPU-minutes."]}}